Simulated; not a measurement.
{"formula": "La10OSe14", "space_group": "I4_1/acd", "property": "relaxed structure and ground state", "method": {"name": "optB88-vdW", "program": "VASP 6.6.1", "in_general": "The crystal is relaxed with density functional theory in VASP, a plane-wave PAW code, using optB88-vdW, a nonlocal van der Waals functional, with spin. DFT starts from a learned potential's guess (PET-MAD or PET-OMat) where that lies near the starting structure, and from the starting structure too where the guess goes far. A few collinear magnetic orders are tried wherever a moment survives, and the relaxation keeps the starting symmetry unless such an order lowers it. All this is at 0 K, for perfectly ordered crystals, without zero-point energy, spin–orbit coupling or a Hubbard U. VASP gives the energies, forces and stresses, and our own optimiser moves the atoms and the cell, with the stress corrected for the finite cutoff."}, "structure": {"origin_choice": 2, "cell": {"a": 15.979, "c": 21.135}, "sites": [["La", "16f", 0.1334, 0.3834, 0.125], ["La", "32g", 0.0047, 0.3792, 0.3099], ["La", "32g", 0.1299, 0.0271, 0.0473], ["O", "8a", 0, 0.25, 0.375], ["Se", "16e", 0.355, 0, 0.25], ["Se", "32g", 0.0221, 0.1187, 0.5015], ["Se", "32g", 0.0389, 0.0713, 0.172], ["Se", "32g", 0.1574, 0.0708, 0.9073]], "relaxed_in": "optB88-vdW", "starting_structure": "a measured one from the Crystallography Open Database", "before_relaxation": {"space_group": "I4_1/acd", "origin_choice": 2, "cell": {"a": 15.92, "c": 21.065}, "sites": [["La", "16f", 0.1333, 0.3833, 0.125], ["La", "32g", 0.0043, 0.3796, 0.3096], ["La", "32g", 0.13, 0.0269, 0.0472], ["O", "8a", 0, 0.25, 0.375], ["Se", "16e", 0.3552, 0, 0.25], ["Se", "32g", 0.0219, 0.1187, 0.5012], ["Se", "32g", 0.0391, 0.071, 0.1717], ["Se", "32g", 0.1578, 0.0705, 0.9073]]}}, "values": {"volume_Å3_per_atom": 26.98, "density_g_per_cm3": 6.18, "formation_energy_eV_per_atom": -2.25, "band_gap_eV": 1.56, "least_direct_gap_eV": 1.59, "magnetic_order": "none"}, "measured": ["The calculation began from the structure of COD 1508488 (Weber et al., Crystals, 2012, doi:10.3390/cryst2031136)."], "notes_on_the_results": {"notes": ["Relaxed La₁₀OSe₁₄: space group I4_1/acd, 100 atoms in the primitive cell, 26.98 Å³ per atom, 6.18 g/cm³", "Neighbours: La1 has 8 Se at 3.02 to 3.24 Å. La2 has 1 O at 2.48 Å and 7 Se at 2.95 to 3.50 Å [1 more Se at 4.07 Å]. La3 has 8 Se (7 at 3.00 to 3.11 and 1 at 3.60 Å) and 1 La at 3.90 Å [distorted LaSe₈ triangular dodecahedron]. O has 4 La at 2.48 Å. Se1 has 6 La (2 at 3.02, 2 at 3.22 and 2 at 3.24 Å). Se2 has 5 La at 2.95 to 3.50 Å. Se3 has 5 La at 3.02 to 3.17 Å. Se4 has 6 La at 3.05 to 3.60 Å.", "Formation energy: −2.250 eV per atom, from double hcp La (space group P6_3/mmc), O₂ molecules and trigonal Se (space group P3_121).", "Magnetism: no moments survive from a start with parallel spins.", "Band gap (optB88-vdW): 1.56 eV, indirect, from Γ to a point near k = (0, 0, 0.33). At their nearest, the two edges' k-points lie 0.10 Å⁻¹ apart. The least direct gap is 1.59 eV, at Γ. Here k is in the reciprocal axes of the conventional cell."]}, "run_times": {"this_calculation": ["The learned potential PET-MAD, first guess at the structure, which DFT may not use (100 atoms): 20 s on 4 vCPUs (AMD EPYC).", "VASP, optB88-vdW single point, 2 runs (100 atoms): 63 min (4 k-points, spin-polarised, light settings) and 63 min (2×2×2 k-mesh) on 32 vCPUs (AMD EPYC).", "The learned potential PET-OMat, finite-difference Hessian to precondition DFT's relaxation (100 atoms): 18 s on 4 vCPUs (AMD EPYC).", "VASP, optB88-vdW relaxation (100 atoms, 4 k-points, 4 steps): 8.8 h on 32 vCPUs (AMD EPYC).", "VASP, optB88-vdW single point with band energies (100 atoms, 4 k-points, bands at 39 k-points): 9.0 h on 32 vCPUs (AMD EPYC).", "Together these used 636 vCPU-hours."]}}